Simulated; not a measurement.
{"formula": "Sc2MgP2", "space_group": "P4/mbm", "property": "optical response and colour of a metal", "method": {"name": "r²SCAN", "program": "dft", "known_error": "In our tests on 21 metals, its reflectance near 633 nm missed the measured one by 4 percentage points in the median, but by 19 to 28 in copper, TiN and AuAl₂, and in an earlier test by 38 in VN."}, "notes": ["The spectrum is that of independent particles, without local fields or spin–orbit coupling. The free electrons' damping isn't calculated, but taken as 0.1 eV. The transitions between bands are smeared by 0.1 eV, and their lifetimes, which would smooth peaks and dips, are left out.", "A reflectance is a flat surface's at normal incidence, and the colour is that of its mirror reflection in daylight. They and ε are means over polarisations. The film is free-standing and has that mean ε, and the sunlight is AM1.5G. The sphere is far smaller than the wavelength, and a value for a range is a mean over photon energy.", "The lowest plasmon is taken as the first energy at which ε₁ rises through zero with an ε₂ under 2, or under 5 if that zero is sharp. The strongest peak of energy loss can lie far higher. Over 8 eV ε₁ often grazes zero, so the plasmon can be many eV wide, and another zero could have counted. Its energy hasn't been tested against measurement."], "values": {"unscreened_plasma_energy_of_free_electrons_eV": 1.84, "least_unscreened_plasma_energy_over_polarisations_eV": 1.66, "polarisation_of_plasmon_and_onset": "across c", "lowest_plasmon_eV": 17.03, "interband_onset_eV": null, "reflectance_percent": {"450 nm": 44, "550 nm": 46, "633 nm": 51, "650 nm": 51}, "permittivity_at_633_nm": {"ε1": 5.8, "ε2": 20}, "interband_ε2": {"0.5 eV": 25, "0.75 eV": 17, "1 eV": 12, "1.25 eV": 15, "1.5 eV": 21, "2 eV": 20, "3 eV": 11, "5 eV": 11}, "colour_CIELAB": {"L*": 74, "a*": 2, "b*": 4, "C*": 5}, "sunlight_absorbed_by_an_opaque_piece_percent": 53, "daylight_through_a_10_nm_film_percent": 28, "width_of_hyperbolic_range_eV": 0.0, "absorption_of_a_small_sphere_in_water_um2_per_um3": {"400 to 700 nm": 15, "700 to 1350 nm": 3.5}, "mean_interband_ε2_from_800_to_2500_nm": 17}, "structure": {"cell": {"a": 7.054, "c": 3.572}, "sites": [["Sc", "4g", 0.1538, 0.6538, 0], ["Mg", "2b", 0, 0, 0.5], ["P", "4h", 0.3468, 0.8468, 0.5]], "relaxed_in": "r²SCAN", "starting_structure": "a calculated one from the Alexandria database"}, "ground_state": {"method": "r²SCAN", "program": "dft", "energy_above_hull_meV_per_atom": 129, "magnetic_order": "none"}, "notes_on_the_results": {"notes": ["The free electrons' plasma energy is 1.84 eV (1.9 across c and 1.7 along c). The plasmon is given for light polarised across c, where the crystal conducts best. That polarisation's ε₁ first rises through zero at 0.29 eV, but with an ε₂ of 49 that is too damped to count as a plasmon. The lowest zero that is sharp, or has little loss, is the plasmon at 17.03 eV.", "Up to 8 eV, the mean ε₂ of the transitions between bands has local peaks of 25 at 1.6 eV and 13 at 3.7 eV. For light polarised across c, the ε₂ of the transitions between bands is already over 1 at 0.3 eV, the lowest energy that is looked at, so no onset is given. A clear window, in which it stays under 1 just above the plasmon, is looked for only where the plasmon lies under 5 eV.", "At 633 nm, depending on the polarisation, it reflects 54% across c and 45% along c, a contrast of 9 points.", "The absorption of a small sphere of it in water has no strong, clear peak between 0.5 and 5 eV, but rises to 48 μm² per μm³ by 5 eV. The sphere's plasmon needs ε₁ near −3.5 and a small ε₂.", "From 2.04 eV to 2.13 eV, ε₁ is negative for one polarisation and positive for another. But to count as hyperbolic it has to be larger in size than ε₂ in both, and no such range is 0.05 eV wide. Within that stretch it comes nearest at 2.08 eV, where ε is −0.31 + 18i across c and 11 + 16i along c."]}, "run_times": {"this_property": ["r²SCAN single point with independent-particle optics (10 atoms, 350 k-points, 175-point k-mesh for the optics, 117 bands, k·p interpolation between the k-points): 50 s on 4 vCPUs (AMD EPYC)."]}}